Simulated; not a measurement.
{"formula": "LiNpICl4", "space_group": "C2/m", "property": "relaxed structure and formation energy", "method": {"name": "r²SCAN+rVV10", "program": "dft", "known_error": "On compounds of Pa to Cm in our tests, with or without rVV10, it missed over 50 measured formation enthalpies by 0.07 to 0.08 eV per atom and 147 volumes by 2.2% on average."}, "notes": ["A learned potential took the relaxation's first steps, and DFT finished it. No distortion of lower symmetry was looked for, except any that an order of spins or orbitals brings, so the crystal may be unstable against one.", "The values with spin–orbit coupling rest on a further run, with no atom moved and the spins started along c. All the others leave it out. With Pa to Cm we haven't tested the coupling's effect on the formation energy against measurement, and it can differ much between functionals and between programs.", "The hull is built from a list of measured and predicted phases of these elements, in the same method. Most of those were relaxed by a learned potential and then loosely by DFT, which in a few left the potential's cell as it was.", "In our tests the cohesive energies of Th to Cm missed by up to 1 eV per atom.", "A label such as Cl1 counts that element's sites, in the structure's order.", "The formation energy is relative to bcc Li, α-Np, solid I₂ and Cl₂ molecules.", "Our list of phases has no other structure of this formula, so none was compared.", "A partly filled 5f shell has several states in r²SCAN, and a calculation can end in one that is up to 0.1 eV per atom above the lowest, with another gap and another ranking of the magnetic orders.", "The moments on neptunium are the spins alone, without the orbital moment, which opposes the spin and is usually as large or larger. The real moments on neptunium, and their order, may be quite different, or they may vanish.", "Neptunium has no stable isotope, so this crystal is radioactive.", "Its gap is called direct or indirect in the zone of the magnetic cell, which is twice as large as the crystal's primitive cell and folds its bands. r²SCAN puts the filled 5f levels of neptunium too high and the empty ones too low, so the real gap may be much wider than r²SCAN's, as it was by 1.5 to 2 eV in our tests of three dioxides.", "r²SCAN+rVV10 can choose the wrong magnetic order, or give one to a crystal that really has none."], "caution": "Some of these results are doubtful; see the notes after them.", "values": {"formation_energy_eV_per_atom": -1.935, "energy_above_hull_meV_per_atom": 120, "cohesive_energy_eV_per_atom": 3.83, "band_gap_eV": 1.25, "gap_is_direct": false, "least_direct_gap_eV": 1.26, "density_g_per_cm3": 4.06, "volume_Å3_per_atom": 29.99, "magnetic_order": "antiferromagnetic", "kind_of_order_is_decided_in_this_method": false, "net_moment_μB_per_formula_unit": 0.0, "formation_energy_with_spin_orbit_eV_per_atom": -1.931, "band_gap_with_spin_orbit_eV": 1.24, "dimensions_of_bonding": 3, "is_polar": false, "nearest_neighbours_Å": {"Li–Cl": 2.44, "Np–Cl": 2.53, "Np–I": 3.07}, "neighbours": {"Li": "5 Cl (2 at 2.44, 2 at 2.51 and 1 at 2.63 Å) [distorted LiCl₅ trigonal bipyramid]", "Np": "4 Cl (1 at 2.53, 2 at 2.57 and 1 at 2.65 Å) and 2 I at 3.07 and 3.08 Å [NpCl₄I₂ octahedron, angles 83 to 99°]", "I": "2 Np at 3.07 and 3.08 Å (97° apart)", "Cl1": "2 Li at 2.51 and 2.63 Å and 1 Np at 2.65 Å", "Cl2": "1 Li at 2.51 Å and 1 Np at 2.53 Å", "Cl3": "1 Li at 2.44 Å and 1 Np at 2.57 Å"}, "shortest_distances_of_other_pairs_Å": {"Li–Li": 3.81}, "lowest_mixture_of_other_formulas": [{"formula": "NpCl3", "space_group": "P6_3/m", "share_of_atoms": 0.571, "formation_energy_eV_per_atom": -2.533, "structure_is_from": "the Materials Project"}, {"formula": "LiCl", "space_group": "Fm-3m", "share_of_atoms": 0.286, "formation_energy_eV_per_atom": -2.126, "structure_is_from": "the Materials Project"}, {"formula": "I2", "share_of_atoms": 0.143}], "energy_above_that_mixture_meV_per_atom": 120}, "structure": {"cell": {"a": 9.042, "b": 8.801, "c": 10.881, "beta": 104.13}, "sites": [["Li", "4i", 0.1021, 0, 0.366], ["Np", "4i", 0.4377, 0, 0.781], ["I", "4i", 0.2748, 0, 0.9977], ["Cl", "4i", 0.1778, 0, 0.6039], ["Cl", "4i", 0.3784, 0, 0.3611], ["Cl", "8j", 0.0564, 0.2084, 0.2138]], "relaxed_in": "r²SCAN+rVV10", "before_relaxation": {"source": "a calculated one from the Alexandria database", "space_group": "C2/m", "cell": {"a": 11.741, "b": 8.811, "c": 11.473, "beta": 118.48}, "sites": [["Li", "4i", 0.1929, 0, 0.3308], ["Np", "4i", 0.4515, 0, 0.7802], ["I", "4i", 0.3045, 0, 0.9429], ["Cl", "4i", 0.2377, 0, 0.5591], ["Cl", "4i", 0.3923, 0, 0.3183], ["Cl", "8j", 0.0488, 0.2069, 0.2108]]}}, "notes_on_the_results": {"notes": ["The crystal's relaxation moved far from the starting structure.", "Through its 5 Cl, Li shares an edge with 1 Li, and corners with 5 Np. Through its 2 I and 4 Cl, Np shares an edge with 1 Np, and corners with 5 Li.", "Its orders lie further apart than couplings of spins could put them, mostly by their fillings of the 5f orbitals, so the order is in doubt."]}, "run_times": {"relaxation_and_ground_state": ["The learned potential PET-OMat, first guess at the structure, which DFT may not use (14 atoms): 10 s on 4 vCPUs (AMD EPYC).", "r²SCAN+rVV10 single point, 26 runs (spin-polarised): from 17 s (14 atoms, 63 k-points, light settings) to 6.6 min (28 atoms, 56 k-points) on 16 vCPUs, summing to 33 min.", "r²SCAN+rVV10 single point (14 atoms, 48 k-points, light settings): 61 s on 4 vCPUs (Intel Xeon).", "r²SCAN+rVV10 relaxation, 3 runs (spin-polarised): from 4.4 min (14 atoms, 48 k-points, 9 steps) to 17 min (14 atoms, 48 k-points, 25 steps) on 16 vCPUs (Intel Xeon), summing to 27 min.", "r²SCAN+rVV10 single point with band energies, 3 runs (28 atoms, spin-polarised): from 2.1 min (12 k-points, bands at 11 k-points) to 6.1 min (56 k-points, bands at 51 k-points) on 16 vCPUs (Intel Xeon), summing to 14 min.", "r²SCAN+rVV10+SOC single point with band energies (28 atoms, 12 k-points, bands at 11 k-points): 34 min on 16 vCPUs (Intel Xeon).", "Together these used 29 vCPU-hours."]}}